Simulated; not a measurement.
{"formula": "ScPd2Au", "space_group": "Pmmn", "property": "Bader charges", "method": {"name": "r²SCAN, with Bader's analysis of the density", "program": "our DFT code", "known_error": "In our tests on over 100 crystals, our DFT code's and VASP's mean charges of an element differed by 0.01 e in the median, and by about 0.3 e at most, in perchlorates, where our DFT code's match a calculation with all the electrons."}, "notes": ["A Bader charge is not an oxidation state: in a salt it's usually smaller, and in an alloy it also counts how the atoms share the space.", "Our own script averages the atoms' charges, and gives any maximum of the density on a bond between two like atoms of a non-metal or metalloid to those atoms.", "Electrons between the atoms, as in an electride, count as an atom's unless the density has a maximum there.", "The values leave out spin–orbit coupling."], "structure": {"origin_choice": 2, "cell": {"a": 4.628, "b": 5.758, "c": 4.95}, "sites": [["Sc", "2a", 0.25, 0.25, 0.1735], ["Pd", "4e", 0.25, 0.0012, 0.6737], ["Au", "2b", 0.25, 0.75, 0.1826]], "relaxed_in": "r²SCAN", "starting_structure": "a calculated one, made by putting other elements into a structure from the Materials Project or the Crystallography Open Database and relaxing it with the learned potential PET-OMat"}, "values": {"mean_charges_e": {"Sc": 1.69, "Pd": -0.5, "Au": -0.69}, "mean_basin_volumes_Å3": {"Sc": 10.1, "Pd": 17.9, "Au": 20.2}}, "ground_state": {"method": "r²SCAN", "program": "our DFT code", "energy_above_hull_meV_per_atom": 54, "magnetic_order": "none"}, "notes_on_the_results": {"notes": ["The remaining notes are on the crystal's structure and ground state.", "The crystal lies 54 meV per atom above another structure of this formula, one from OQMD in space group P4/mmm."]}, "run_times": {"this_property": ["Our DFT code, r²SCAN single point with Bader charges (8 atoms, 672 k-points): 29 s on 4 vCPUs (AMD EPYC)."]}}